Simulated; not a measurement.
{"formula": "Sc4RhCu2Al", "space_group": "R-3m", "property": "optical response and colour of a metal", "method": {"name": "r²SCAN", "program": "dft", "known_error": "In our tests on 21 metals, its reflectance near 633 nm missed the measured one by 4 percentage points in the median, but by 19 to 28 in copper, TiN and AuAl₂, and in an earlier test by 38 in VN."}, "notes": ["The spectrum is that of independent particles, without local fields or spin–orbit coupling. The free electrons' damping isn't calculated, but taken as 0.1 eV. The transitions between bands are smeared by 0.1 eV, and their lifetimes, which would smooth peaks and dips, are left out.", "A reflectance is a flat surface's at normal incidence, and the colour is that of its mirror reflection in daylight. They and ε are means over polarisations. The film is free-standing and has that mean ε, and the sunlight is AM1.5G. The sphere is far smaller than the wavelength, and a value for a range is a mean over photon energy.", "r²SCAN puts the filled d bands of Cu too high, so any transitions from them begin too low, in a true metal by some tenths of an eV.", "The lowest plasmon is taken as the first energy at which ε₁ rises through zero with an ε₂ under 2, or under 5 if that zero is sharp. The strongest peak of energy loss can lie far higher. Over 8 eV ε₁ often grazes zero, so the plasmon can be many eV wide, and another zero could have counted. Its energy hasn't been tested against measurement."], "structure": {"cell": {"a": 4.622, "c": 22.749}, "sites": [["Sc", "6c", 0, 0, 0.1186], ["Sc", "6c", 0, 0, 0.3706], ["Rh", "3a", 0, 0, 0], ["Cu", "6c", 0, 0, 0.2412], ["Al", "3b", 0, 0, 0.5]], "relaxed_in": "r²SCAN", "starting_structure": "a calculated one from the Alexandria database"}, "values": {"unscreened_plasma_energy_of_free_electrons_eV": 3.77, "least_unscreened_plasma_energy_over_polarisations_eV": 3.03, "polarisation_of_plasmon_and_onset": "across c", "lowest_plasmon_eV": 13.18, "interband_onset_eV": null, "reflectance_percent": {"450 nm": 43, "550 nm": 45, "633 nm": 49, "650 nm": 50}, "permittivity_at_633_nm": {"ε1": -1.6, "ε2": 13}, "interband_ε2": {"0.5 eV": 67, "0.75 eV": 51, "1 eV": 28, "1.25 eV": 19, "1.5 eV": 16, "2 eV": 13, "3 eV": 11, "5 eV": 11}, "plasmonic_quality_−ε1/ε2_at_633_nm": 0.12, "colour_CIELAB": {"L*": 73, "a*": 2, "b*": 3, "C*": 4}, "sunlight_absorbed_by_an_opaque_piece_percent": 43, "daylight_through_a_10_nm_film_percent": 35, "width_of_hyperbolic_range_eV": 0.0, "absorption_of_a_small_sphere_in_water_um2_per_um3": {"400 to 700 nm": 20, "700 to 1350 nm": 7.3}, "mean_interband_ε2_from_800_to_2500_nm": 34}, "ground_state": {"method": "r²SCAN", "program": "dft", "energy_above_hull_meV_per_atom": 8, "magnetic_order": "none"}, "notes_on_the_results": {"notes": ["The free electrons' plasma energy is 3.77 eV (4.1 across c and 3.0 along c). The plasmon is given for light polarised across c, where the crystal conducts best. That polarisation's ε₁ first rises through zero at 2.15 eV, but with an ε₂ of 11 that is too damped to count as a plasmon. The lowest zero that is sharp, or has little loss, is the plasmon at 13.18 eV.", "Up to 8 eV, the mean ε₂ of the transitions between bands has a local peak of 12 at 4.4 eV. For light polarised across c, the ε₂ of the transitions between bands is already over 1 at 0.3 eV, the lowest energy that is looked at, so no onset is given. A clear window, in which it stays under 1 just above the plasmon, is looked for only where the plasmon lies under 5 eV.", "At 633 nm, depending on the polarisation, it reflects 48% across c and 52% along c, a contrast of 5 points by the unrounded values.", "The absorption of a small sphere of it in water has no strong, clear peak between 0.5 and 5 eV, but rises to 46 μm² per μm³ by 5 eV. The sphere's plasmon needs ε₁ near −3.5 and a small ε₂.", "From 2.72 eV to 3.30 eV, ε₁ is negative for one polarisation and positive for another, and that is the widest of several such stretches. But to count as hyperbolic it has to be larger in size than ε₂ in both, and no such range is 0.05 eV wide. Within that stretch it comes nearest at 3.20 eV, where ε is 0.81 + 11i across c and −0.56 + 10i along c."]}, "run_times": {"this_property": ["r²SCAN single point with independent-particle optics (8 atoms, 500 k-points, 119 bands, k·p interpolation between the k-points): 73 s on 4 vCPUs (AMD EPYC)."]}}